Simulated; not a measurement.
{"formula": "Mg2SiO4", "space_group": "Fd-3m", "property": "point defect", "of": {"defect": "Cl on O's site"}, "method": {"name": "r²SCAN supercell at one k-point, searched from several starting structures in PBEsol, corrected for its size, and set against HSE06's band edges", "program": "VASP 6.6.1, with our DFT code for the band edges and the permittivity, and pydefect 0.10.1 for the correction", "known_error": "Twenty donors' levels were 0.15 eV from measured ones on average, but the seven deeper than 0.1 eV were 0.4 off and the worst 1.4; formation energies were 0.5 eV off for Schottky and Frenkel pairs, nearly all in halides, and a like calculation of neutral oxygen vacancies was 0.8 eV off."}, "notes": ["Charges from +1 to −1 were calculated, in a supercell of 84 atoms whose images lie 9.9 Å apart. There, at one mean-value k-point, away from Γ, VASP relaxed eleven defect structures with PBEsol, and then, with r²SCAN, the best at each charge that the defect held. A relaxation stops, often at its first step in the second functional, once it is predicted to gain under 4 meV more in the first or 8 meV in the second, and that gain is counted. One that runs out of steps may have up to 50 meV left. The size correction (after Kumagai and Oba) uses a static permittivity of 7.5.", "The remaining notes are on the crystal's structure and ground state.", "A real form can lie above another if it is made at high pressure or temperature. DFT can also misrank two forms, as r²SCAN puts rutile above anatase, and hcp Co above bcc.", "The gap in r²SCAN is typically 20 to 30% too narrow, by our tests."], "caution": "Some of these results are doubtful; see the notes after them.", "values": {"host_band_gap_eV": 6.98, "stable_charges": null, "transition_levels": [{"charges": "+1/0", "above_valence_band_eV": null, "below_conduction_band_eV": null}, {"charges": "0/-1", "above_valence_band_eV": null, "below_conduction_band_eV": null}], "formation_energy_with_fermi_level_at_valence_band_top_eV": {"+1": -0.96, "0": null, "-1": 10.29}, "formation_energy_with_fermi_level_in_mid_gap_eV": 2.53, "growth_for_these_energies": {"favours_the_defect": "most", "chemical_potentials_from_elements_at_0_K_eV": {"Cl": -2.57, "O": -4.66}, "in_equilibrium_with": ["the phases into which the crystal would decompose, in its place", "elemental Si", "solid Mg₁₄Si₅O₂₄", "solid MgSiO₃ from the Materials Project", "solid MgCl₂ from the Materials Project"]}, "unpaired_electrons": {"+1": 0, "0": 1, "-1": 0}}, "structure": {"origin_choice": 2, "cell": {"a": 8.061}, "sites": [["Mg", "16c", 0, 0, 0], ["Si", "8b", 0.375, 0.375, 0.375], ["O", "32e", 0.2558, 0.2558, 0.2558]], "relaxed_in": "r²SCAN", "starting_structure": "a calculated one from the Materials Project"}, "ground_state": {"method": "r²SCAN", "program": "our DFT code", "energy_above_hull_meV_per_atom": 55, "magnetic_order": "none"}, "notes_on_the_results": {"notes": ["Aligned by the mean electrostatic potential, HSE06's valence-band top lies 0.89 eV below r²SCAN's, and its conduction-band bottom 0.13 eV above r²SCAN's, whose gap is 5.95 eV with the supercell's settings. Unless it is said below, a deep level stays put while those edges move, so its depth changes by that edge's shift.", "The charges' crossing (+1/−1) lies 5.63 eV above the valence-band top.", "At a charge of +1, it has 1 Si at 2.11 Å and 3 Mg at 2.30 Å, where O had 1 Si at 1.66 Å and 3 Mg at 2.06 Å. At a charge of −1, it has 3 Mg at 2.27 to 2.31 Å and 1 Si at 2.62 Å, where O had 1 Si at 1.66 Å and 3 Mg at 2.06 Å, and one Si atom has moved 1.0 Å away from the defect's site. At a charge of 0 the defect has the localised electron. 26% of its orbital is on one Si, with 60% in all on six O and 6% on another Si nearby. The first Si's 3 bonds to O, of 1.62 Å, lengthen by 0.05 Å, and its bond to Cl, of 2.11 Å, lengthens by 0.33 Å. The Si moves 0.39 Å relative to those neighbours. A bond forms between two Si, which close from 3.03 to 2.48 Å.", "Lower forms of this crystal don't count as competing phases. So where a listed phase is only such a form with defects in it, as judged by its atoms' distances to their neighbours, its energy is raised by this crystal's height above that form. These energies put the crystal 27 meV per atom above its competing phases of other formulas, which is within the functional's error, so it is taken as level with them, which narrows the chemical potentials' range or fixes them.", "The following capture's numbers are only for information, and aren't settled, since the energy of one of its two charges isn't. At a charge of 0 the defect can capture a hole from the valence-band top, which frees 4.67 eV. The atoms then move, by 2.6 amu^½ Å in mass-weighted distance, and give 2.49 eV to phonons, so the emission peaks at 2.19 eV. Of that relaxation, 0.39 eV is the correction for the cell's size, mostly for the ions' polarisation beyond it. The motion and its forces are only those within the cell. By the forces that set off that motion, the phonons' mean energy is 73 meV, and so the Huang–Rhys factor is 34. That makes the band 1.01 eV wide at half its height in the cold, and 1.07 eV at 300 K. The two states' parabolas cross 0.48 eV up, which is the classical barrier to capture without light. Any error in HSE06's gap passes into these energies.", "At a charge of 0 the electron is loosely trapped. In our tests such ones came out up to 1.1 eV deeper than in HSE06, so that charge's energy and levels aren't settled.", "These numbers aren't settled, and are only for information. The charges that came out stable are +1, 0 and −1. With the Fermi level at the valence-band top, the formation energy came out at 3.71 eV at a charge of 0. A localised carrier's energy is from an orbital of the distorted cell without it, and moves with its band edge from r²SCAN to HSE06. Counted from the valence-band top, the runs put the level (+1/0) at 4.67 eV and the level (0/−1) at 6.58 eV.", "Cl₂ and O₂ are taken as no richer than at 1000 K and 1 bar, and all else is at 0 K. With the Fermi level less than 0.96 eV above the valence-band top its energy is below zero, so it would form until it had pushed the Fermi level back. The supercell's shape and volume were held, and the strain around this Cl reaches its images, so the formation energies may be too high or too low.", "Only the nearest neighbours are listed, so longer bonds may be left out. HSE06 often makes so wide a gap too narrow, by a few tenths of an eV or, in the widest, by over 2 eV, so levels may lie further from one edge or both than is given, and one just inside the true gap may be missed. The edges' error also passes into the formation energies of charged states, and of those with a shallow or localised carrier.", "The remaining notes are on the crystal's structure and ground state.", "The crystal lies 55 meV per atom above another structure of this formula, a measured one (COD 9014297) in space group Pnma."]}, "run_times": {"this_property": ["Our DFT code, r²SCAN single point (14 atoms, 4×4×4 k-mesh): 2 s on 4 vCPUs (AMD EPYC 9R45).", "Our DFT code, HSE06 single point with band energies (14 atoms, 4×4×4 k-mesh, bands at 1 k-point): 18 s on 16 vCPUs (AMD EPYC).", "Our DFT code, r²SCAN single point with band energies (14 atoms, 5×5×5 k-mesh, bands at 4 k-points): 6 s on 4 vCPUs (AMD EPYC).", "Our DFT code, r²SCAN DFPT Γ-point phonons, permittivity and Born charges with their ground state (14 atoms, 4×4×4 k-mesh, further k-points of its own for the field's response): 22 s on 4 vCPUs (AMD EPYC 9R45).", "pydefect, finite-size charge corrections, 14 runs: 2 to 3 s each on 4 vCPUs (AMD EPYC), summing to 32 s.", "Its runs, timed or not, include those on the perfect crystal, and any on an element, but not those behind its hull of competing phases."]}}